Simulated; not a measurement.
{"formula": "Ce3AgS6", "space_group": "Cmc2_1", "property": "altermagnetism and spin splitting", "method": {"name": "r²SCAN", "program": "dft", "known_error": "Its classing of a given order agreed with a second analysis for all 137 antiferromagnets in our tests, and r²SCAN overstated the largest splitting by 40% in the one metal that we set against photoemission (Yang et al., arXiv:2405.12575)."}, "notes": ["These values belong to the calculated collinear order, which may well not be the real one, and another order would have others.", "The remaining notes are on the crystal's structure and ground state.", "r²SCAN leaves the 4f electron of trivalent Ce at the Fermi level, which can make an insulator a metal. A partly filled 4f shell has several states in r²SCAN, and a calculation can end in one that is up to 0.1 eV per atom above the lowest.", "Beside the open 4f shell of trivalent Ce, Eu or Yb, the gap in r²SCAN usually opens at the 4f levels, and was 4 to 8 times too narrow in our tests on five oxides.", "r²SCAN can choose the wrong magnetic order, or give one to a crystal that really has none."], "caution": "The crystal's structure or ground state is in some doubt; see the notes after the results.", "structure": {"cell": {"a": 10.802, "b": 13.33, "c": 6.68}, "sites": [["Ag", "4a", 0, 0.1979, 0], ["Ce", "4a", 0, 0.3922, 0.3776], ["Ce", "8b", 0.1795, 0.1032, 0.4666], ["S", "4a", 0, 0.0267, 0.1772], ["S", "4a", 0, 0.2277, 0.631], ["S", "8b", 0.1596, 0.4716, 0.669], ["S", "8b", 0.1767, 0.273, 0.2084]], "relaxed_in": "r²SCAN", "starting_structure": "a calculated one from the Alexandria database"}, "values": {"is_altermagnet": true, "largest_spin_moment_within_a_sphere_μB": 0.57, "wave_type": "d", "mean_splitting_in_the_top_1_eV_of_filled_states_eV": 0.003, "mean_splitting_in_the_bottom_1_eV_of_empty_states_eV": 0.004, "largest_splitting_in_those_filled_states_eV": 0.025, "is_clearly_below_other_sorts_of_order": false, "best_other_order_less_best_altermagnet_meV_per_magnetic_atom": 0.0}, "ground_state": {"method": "r²SCAN", "program": "dft", "energy_above_hull_meV_per_atom": 17, "magnetic_order": "antiferromagnetic", "kind_of_order_is_decided_in_this_method": false}, "notes_on_the_results": {"notes": ["In the calculated order, spins are parallel out to 3.88 Å, and opposed in all of the Ce2–Ce2 pairs at 4.33 Å and in all at 5.37 Å. An element's sites are numbered as they come in the structure. The real crystal's pattern can be another.", "It is an altermagnet, of d-wave type. No translation or inversion takes one spin's atoms to the other's, but a twofold screw rotation does. So the two spins' bands are split, with a sign that changes across two surfaces through Γ. Of the orders that were searched, the best that isn't an altermagnet lies within 1 meV per magnetic atom of it, which is too close to rank. That compares the best order of each sort on the structure and k-points of the search's rougher runs, and so leaves out what each gains by relaxing. An order that alternates from cell to cell is no altermagnet. For each of the 5 distinct ways to double the cell, the one that is most like this order was also run, with no atom moved from this order's own relaxed structure. The lowest of those, which alternates across the (110) planes, lies within 1 meV per magnetic atom of it, which is too close to rank. The energy that is given for the best other order counts the lowest of the doubled cells too.", "The splittings leave out spin–orbit coupling, and are between each band and the same band of the other spin at its k-point. A mean splitting is over a mesh of 251 k-points that is skewed to keep off the planes where symmetry allows no splitting. The largest splitting found in the top 1 eV of the filled states is 0.025 eV, between −0.84 and −0.81 eV from the valence top, at a point near k = (0.02, 0.48, 0.43). Bands are paired in order of energy, which understates a splitting where they cross. Here k is in the reciprocal axes of the conventional cell.", "The remaining notes are on the crystal's structure and ground state.", "The magnetic order is undecided, since the lowest states are too close to rank with confidence."]}, "run_times": {"this_property": ["r²SCAN single point with band energies (20 atoms, 90 k-points, bands at 125 k-points, spin-polarised): 3.0 min on 16 vCPUs (Intel Xeon).", "r²SCAN single point, 6 runs (spin-polarised): from 39 s (20 atoms, 64 k-points) to 2.3 min (40 atoms, 32 k-points) on 16 vCPUs, summing to 7.3 min.", "Together these used 2.7 vCPU-hours."]}}